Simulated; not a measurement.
{"formula": "C17H15N3O4S", "space_group": "P-1", "property": "spin–orbit splittings at the band edges", "method": {"name": "r²SCAN with spin–orbit coupling", "program": "dft", "known_error": "In our tests on 11 semiconductors with no atom heavier than tellurium, r²SCAN's split-off energies were typically 5% under the measured ones (in Carrier and Wei, arXiv:cond-mat/0403409), while its gaps are usually too narrow, and its spin splittings have had only one test against measurement (Sakano et al., arXiv:1205.3005)."}, "notes": ["The bands, and so the gap, were made self-consistent with spin–orbit coupling, with no atom moved.", "The crystal has an inversion, which with time reversal keeps every level twofold, so no band's spins are split.", "Coordinates of k are in the reciprocal axes of the conventional cell.", "The remaining notes are on the crystal's structure and ground state.", "In a crystal of molecules, the gap in r²SCAN+rVV10 was typically 35 to 45% narrower than by G₀W₀ in our tests."], "structure": {"cell": {"a": 7.159, "b": 9.186, "c": 12.96, "alpha": 67.66, "beta": 85.75, "gamma": 73.79}, "sites": [["C", "2i", 0.0143, 0.2734, 0.2995], ["C", "2i", 0.0929, 0.1124, 0.3527], ["C", "2i", 0.0783, 0.6198, 0.643], ["C", "2i", 0.185, 0, 0.2951], ["C", "2i", 0.2084, 0.3857, 0.6145], ["C", "2i", 0.2077, 0.7996, 0.9095], ["C", "2i", 0.2216, 0.5253, 0.5205], ["C", "2i", 0.2678, 0.3507, 0.9862], ["C", "2i", 0.2791, 0.2278, 0.6157], ["C", "2i", 0.2791, 0.288, 0.9029], ["C", "2i", 0.3124, 0.5082, 0.4256], ["C", "2i", 0.3692, 0.2118, 0.521], ["C", "2i", 0.3862, 0.3494, 0.4293], ["C", "2i", 0.3794, 0.8345, 0.058], ["C", "2i", 0.3865, 0.7719, 0.9745], ["C", "2i", 0.4346, 0.3198, 0.0474], ["C", "2i", 0.4548, 0.1936, 0.8809], ["H", "2i", 0.0911, 0.0599, 0.4432], ["H", "2i", 0.0224, 0.3278, 0.2099], ["H", "2i", 0.1035, 0.9101, 0.3084], ["H", "2i", 0.0794, 0.872, 0.9357], ["H", "2i", 0.1303, 0.4222, 1.0033], ["H", "2i", 0.1931, 0.0658, 0.2056], ["H", "2i", 0.2243, 0.8611, 0.8202], ["H", "2i", 0.185, 0.682, 0.9205], ["H", "2i", 0.2649, 0.121, 0.686], ["H", "2i", 0.3314, 0.9297, 0.3307], ["H", "2i", 0.2413, 0.9056, 0.0756], ["H", "2i", 0.3274, 0.6122, 0.3528], ["H", "2i", 0.4274, 0.0916, 0.5186], ["H", "2i", 0.427, 0.3693, 0.1118], ["H", "2i", 0.4622, 0.1426, 0.8173], ["O", "2i", 0.0534, 0.183, 0.8153], ["O", "2i", 0.0922, 0.57, 0.1395], ["O", "2i", 0.4582, 0.8161, 0.6654], ["O", "2i", 0.4779, 0.5575, 0.7422], ["N", "2i", 0.1145, 0.4475, 0.6928], ["N", "2i", 0.1403, 0.6659, 0.541], ["N", "2i", 0.49, 0.3236, 0.3341], ["S", "2i", 0.0689, 0.3296, 0.8248]], "relaxed_in": "r²SCAN+rVV10", "starting_structure": "a measured one from the Crystallography Open Database"}, "values": {"r²SCAN_gap_without_the_coupling_eV": 2.19, "r²SCAN_gap_with_the_coupling_eV": 2.19, "valence_top_at": "zone-boundary point k = (0, 0, 0.5)", "conduction_bottom_at": "zone-boundary point k = (0.5, 0.5, 0)", "valence_spin_splitting_meV": 0, "valence_spin_splitting_coefficient_α_eV_Å": 0, "conduction_spin_splitting_meV": 0, "conduction_spin_splitting_coefficient_α_eV_Å": 0}, "ground_state": {"method": "r²SCAN+rVV10", "program": "dft", "energy_above_hull_meV_per_atom": 319, "magnetic_order": "none"}, "notes_on_the_results": {"notes": ["Without the coupling, neither edge is a threefold level that lies clear of the other bands, so no split-off energy is given.", "The remaining notes are on the crystal's structure and ground state.", "Its volume ends 9% smaller than in the measured structure from which it began. The calculation leaves out thermal and zero-point expansion."]}, "run_times": {"this_property": ["r²SCAN single point, 2 runs (80 atoms): 23 s (18 k-points) and 38 s (64 k-points) on 16 vCPUs (Intel Xeon).", "r²SCAN single point with band energies, 3 runs (80 atoms, 18 k-points): from 32 s (bands at 45 k-points) to 46 s (bands at 15 k-points) on 16 vCPUs (Intel Xeon), summing to 2.1 min.", "r²SCAN+SOC single point with band energies (80 atoms, 18 k-points, with a search for the band edges over many further k-points): 31 s on 16 vCPUs (AMD EPYC).", "Together these used 58 vCPU-minutes."]}}